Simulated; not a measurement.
{"formula": "MgNiO3", "space_group": "R-3", "property": "Seebeck coefficient against doping and temperature", "of": {"carriers": "electrons"}, "method": {"name": "Boltzmann equation at a constant relaxation time, on r²SCAN+U's bands with spin–orbit coupling", "program": "The DFT code and BoltzTraP2 26.3.1", "known_error": "In our only tests with gaps over 1 eV in r²SCAN, on three oxides and TiCoSb, whose gaps reach 2.2 eV, it fell short of all 14 measured coefficients, typically by a third."}, "notes": ["BoltzTraP2 interpolated the bands from 208 k-points that symmetry leaves distinct, and misses further points near the edges by about 2 meV.", "Each mass is that of one parabolic band with as many electrons and the same conductivity or Seebeck coefficient.", "The values without an axis are for grains of all orientations side by side.", "While one sign of carrier conducts, the coefficient depends on how the relaxation time changes with energy, and not on its length. The second set of values has scattering in proportion to the density of states, which in doped crystals missed measurements by more, nearly always falling short, and sometimes had the wrong sign.", "Doping only moves the Fermi level in the static crystal's bands, which is crude at 10²¹ per cm³. Phonon drag and polarons are left out, and whether the crystal can be so doped or so heated isn't calculated.", "The remaining notes are on the crystal's structure and ground state.", "In a compound of low-spin Fe, Co or Ni without moments, the gap in r²SCAN+U can be too wide as well as too narrow."], "caution": "Some of these results are doubtful; see the notes after them.", "values": {"net_doping_per_cm3": [1e+18, 1e+19, 1e+20, 1e+21], "seebeck_coefficient_microvolt_per_K": {"300 K": [-824, -626, -427, -230], "600 K": [-879, -680, -482, -284], "900 K": [-903, -708, -510, -311]}, "seebeck_coefficient_with_scattering_by_density_of_states_microvolt_per_K": {"300 K": [-795, -596, -398, -206], "600 K": [-866, -668, -469, -272], "900 K": [-902, -708, -509, -311]}, "seebeck_coefficient_by_axis_microvolt_per_K": {"a": {"300 K": [-838, -640, -441, -243], "600 K": [-884, -686, -488, -289], "900 K": [-905, -710, -512, -313]}, "c": {"300 K": [-804, -606, -407, -209], "600 K": [-868, -670, -472, -274], "900 K": [-900, -705, -506, -308]}}, "conductivity_over_relaxation_time_1e18_per_ohm_m_s": {"300 K": [0.0049, 0.049, 0.49, 4.7], "600 K": [0.0034, 0.034, 0.34, 3.3], "900 K": [0.0027, 0.026, 0.26, 2.6]}, "conductivity_over_relaxation_time_by_axis_1e18_per_ohm_m_s": {"a": {"300 K": [0.0043, 0.043, 0.43, 4.2], "600 K": [0.0033, 0.033, 0.33, 3.2], "900 K": [0.0026, 0.026, 0.26, 2.5]}, "c": {"300 K": [0.006, 0.06, 0.6, 5.5], "600 K": [0.0037, 0.037, 0.37, 3.5], "900 K": [0.0028, 0.028, 0.28, 2.7]}}, "undoped_seebeck_coefficient_microvolt_per_K": {"900 K": 65}, "undoped_seebeck_coefficient_with_scattering_by_density_of_states_microvolt_per_K": {"900 K": 119}, "undoped_seebeck_coefficient_by_axis_microvolt_per_K": {"a": {"900 K": 63}, "c": {"900 K": 69}}, "undoped_conductivity_over_relaxation_time_1e18_per_ohm_m_s": {"900 K": 0.00021}, "undoped_conductivity_over_relaxation_time_by_axis_1e18_per_ohm_m_s": {"a": {"900 K": 0.0002}, "c": {"900 K": 0.00022}}, "undoped_carriers_of_each_sign_per_cm3": {"900 K": 3.7e+16}, "fermi_level_above_the_conduction_band_bottom_eV": {"300 K": [-0.2, -0.14, -0.08, -0.01], "600 K": [-0.44, -0.32, -0.2, -0.08], "900 K": [-0.7, -0.52, -0.34, -0.16]}, "conductivity_mass_in_electron_masses": {"300 K": [5.8, 5.8, 5.8, 6.1], "600 K": [8.3, 8.3, 8.3, 8.6], "900 K": [11, 11, 11, 11]}, "seebeck_mass_in_electron_masses": {"300 K": [13, 13, 13, 12], "600 K": [9.9, 9.9, 9.9, 9.6], "900 K": [8.2, 8.2, 8.2, 8.0]}, "highest_power_factor_over_relaxation_time_1e10_W_per_m_K2_s": {"300 K": 25, "600 K": 26, "900 K": 25}, "doping_at_that_power_factor_per_cm3": {"300 K": 1e+21, "600 K": 1e+21, "900 K": 1e+21}, "seebeck_coefficient_at_that_power_factor_microvolt_per_K": {"300 K": -230, "600 K": -284, "900 K": -311}, "gap_of_these_bands_eV": 1.9}, "structure": {"cell": {"a": 4.879, "c": 13.52}, "sites": [["Mg", "6c", 0, 0, 0.1393], ["Ni", "6c", 0, 0, 0.3396], ["O", "18f", 0.0182, 0.3778, 0.923]], "relaxed_in": "r²SCAN+U (U = 2.4 eV on Ni)", "starting_structure": "a guess, made by putting other elements into another crystal's structure, and relaxing or resizing it with learned potentials"}, "ground_state": {"method": "r²SCAN+U", "program": "dft", "energy_above_hull_meV_per_atom": 78, "magnetic_order": "none"}, "notes_on_the_results": {"notes": ["The electrons are so heavy that they may hop rather than move in bands, which the calculation assumes.", "The bands have a gap of 1.90 eV, against a gap of 1.90 eV without spin–orbit coupling.", "Within 0.3 eV of their bottom, the conduction bands have minima at a point near k = (0.59, −0.33, 1.05) (6 valleys), at a point near k = (0.58, −0.44, 0.55) (6 valleys, 0.12 eV higher) and at the zone-boundary point k = (0, 0, 1.5) (one valley, 0.12 eV higher). Here k is in the reciprocal axes of the conventional cell. Valleys with a barrier of under 15 meV between them count as one.", "The undoped values hang on the gap, and the coefficient above all on the assumption that electrons and holes have the same relaxation time. At 900 K they hold only for a perfect crystal, since a real one's defects can outnumber so few carriers. At 900 K the coefficient can be tens of μV/K off, since the sums count no state over 18 kT from the Fermi level. At 300 and 600 K the gap is too wide for the sums to give them.", "The highest power factor is sought among the dopings of 10¹⁷ to 10²¹ per cm³ that give the coefficient the carriers' own sign, and leave the Fermi level within 0.5 eV of the gap. At 300, 600 and 900 K it is still rising at one of those limits."]}, "run_times": {"this_property": ["r²SCAN+U+SOC single point with band energies, 2 runs (10 atoms, 100 k-points): 8 s (bands at 74 k-points) and 13 s (bands at 174 k-points) on 16 vCPUs (AMD EPYC).", "BoltzTraP2, band interpolation and Boltzmann transport (10 atoms, 11 bands, 208 irreducible k-points): 9 s on 4 vCPUs (Intel Xeon).", "BoltzTraP2, band interpolation and search for valleys (10 atoms, 11 bands, 208 irreducible k-points): 3 s on 4 vCPUs (Intel Xeon).", "Together these used 6.4 vCPU-minutes."]}}